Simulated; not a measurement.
{"formula": "CrV2(PO4)3", "space_group": "C2/c", "property": "band gap and magnetic moments under pressure", "method": {"name": "r²SCAN+U (U = 1 eV on Cr and 1 eV on V), from cells of slightly less and more volume with the shape and atoms relaxed, at 0 K", "program": "dft", "known_error": "In our tests of r²SCAN on nine mostly stiff crystals without moments, the gap's dE/d ln V was on average 1.0 eV from the measured one and its dE/dP 7 meV per GPa, though a soft crystal's error per GPa can be many times that, and those tests say nothing of a magnet's slopes."}, "notes": ["The remaining notes are on the crystal's structure and ground state.", "The crystal's structure is within 0.1 Å of space group R-3c.", "In our tests on oxides, the gap in r²SCAN with a U missed measured ones by 0.5 eV on average, and was about as often too wide as too narrow.", "r²SCAN+U can choose the wrong magnetic order, or give one to a crystal that really has none.", "With a U, an order of the d orbitals can distort a crystal far more than it really does."], "structure": {"cell": {"a": 14.31, "b": 8.533, "c": 8.261, "beta": 122.99}, "sites": [["Cr", "4c", 0.25, 0.25, 0], ["V", "8f", 0.1099, 0.2498, 0.1442], ["P", "4e", 0, 0.5457, 0.25], ["P", "8f", 0.1469, 0.1023, 0.5466], ["O", "8f", 0.034, 0.142, 0.5046], ["O", "8f", 0.0566, 0.448, 0.1757], ["O", "8f", 0.0947, 0.344, 0.9039], ["O", "8f", 0.1653, 0.1605, 0.3934], ["O", "8f", 0.1733, 0.0781, 0.0611], ["O", "8f", 0.2317, 0.1698, 0.7527]], "relaxed_in": "r²SCAN+U (U = 1 eV on Cr and 1 eV on V)", "starting_structure": "a calculated one from the Materials Project"}, "values": {"gap_slope_with_pressure_meV_per_GPa": 36.0, "gap_slope_with_log_volume_eV": -5.72, "least_direct_gap_slope_with_log_volume_eV": -5.86, "log_moment_slope_with_log_volume": 0.3, "hydrostatic_bulk_modulus_GPa": 159}, "ground_state": {"method": "r²SCAN+U", "program": "dft", "energy_above_hull_meV_per_atom": 60, "band_gap_eV": 0.95, "magnetic_order": "antiferromagnetic"}, "notes_on_the_results": {"notes": ["With 2% less and more volume (steps of 0.02 in ln V), and the shape and atoms relaxed, in the same magnetic order, the pressure changes by +3.33 and −3.03 GPa, which is a bulk modulus of 159 GPa. Each 1% of volume changes a by 0.44%, b by 0.28% and c by 0.37%, and the angles too.", "The r²SCAN+U gap changes by +115 meV when squeezed and by −114 meV when stretched, so dE/d ln V is −5.72 eV and dE/dP is 36.0 meV per GPa.", "The least direct gap changes by +119 meV when squeezed and by −116 meV when stretched, so its dE/d ln V is −5.86 eV and its dE/dP is 36.8 meV per GPa.", "The integral of the spin density's size, which is 0.40 μB per atom, changes by −0.58% when squeezed and by +0.60% when stretched, so d ln m/d ln V is 0.30.", "The remaining notes are on the crystal's structure and ground state.", "The crystal's relaxation began in space group R-3c with 36 atoms in the primitive cell, and didn't keep that symmetry."]}, "run_times": {"this_property": ["r²SCAN+U relaxation in a fixed cell, 7 runs (36 atoms, 105 k-points, spin-polarised): from 1.9 min (1 step) to 7.6 min (7 steps) on 16 vCPUs, summing to 35 min.", "r²SCAN+U single point with band energies, 3 runs (36 atoms, 105 k-points, spin-polarised): from 99 s to 2.1 min (both of those: bands at 52 k-points) on 16 vCPUs (Intel Xeon), summing to 5.7 min.", "Together these used 11 vCPU-hours."]}}